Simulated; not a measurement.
{"formula": "Mn3B", "space_group": "I-4", "property": "relaxed structure and formation energy", "method": {"name": "r²SCAN", "program": "dft", "known_error": "On magnetic metals in our tests, it missed measured formation enthalpies by 0.08 eV per atom and volumes by 2% on average. Its competing phases and elements may have used one too. Put on one zero, their energies agreed within 0.13 meV per atom in nine of ten, but about one magnetic run in fifty ended in another state."}, "notes": ["The hull is built from a list of measured and predicted phases of these elements, in the same method. Most of those were relaxed by a learned potential and then loosely by DFT, which in a few left the potential's cell as it was.", "In our tests the cohesive energies of 22 transition metals missed by 0.4 eV per atom on average, and a compound carries its elements' errors in proportion.", "The states at the Fermi level are averaged over about 0.1 eV.", "A label such as Mn1 counts that element's sites, in the structure's order.", "The formation energy is relative to antiferromagnetic δ-Mn (lower in r²SCAN than its usual form) and α-rhombohedral B.", "A non-collinear magnetic order, of which none was calculated, may be lower.", "r²SCAN can give a metal moments that are too large, or that the real one lacks, and can choose the wrong order."], "caution": "Some of these results are doubtful; see the notes after them.", "structure": {"cell": {"a": 8.713, "c": 4.301}, "sites": [["Mn", "8g", 0.0207, 0.1409, 0.2365], ["Mn", "8g", 0.0843, 0.6034, 1.0056], ["Mn", "8g", 0.1801, 0.7188, 0.5153], ["B", "8g", 0.0372, 0.2072, 0.7371]], "relaxed_in": "r²SCAN", "before_relaxation": {"source": "a guess, made by putting other elements into another crystal's structure, and relaxing or resizing it with learned potentials", "space_group": "I-4", "cell": {"a": 8.838, "c": 4.411}, "sites": [["Mn", "8g", 0.0373, 0.1366, 0.239], ["Mn", "8g", 0.0862, 0.6145, 0.998], ["Mn", "8g", 0.1667, 0.7181, 0.5045], ["B", "8g", 0.05, 0.204, 0.74]]}}, "values": {"formation_energy_eV_per_atom": -0.146, "energy_above_hull_meV_per_atom": 88, "cohesive_energy_eV_per_atom": 4.12, "band_gap_eV": 0.0, "states_at_fermi_level_per_eV_per_atom": 0.46, "unenhanced_sommerfeld_coefficient_mJ_per_K2_per_mol_of_atoms": 1.09, "density_g_per_cm3": 7.14, "volume_Å3_per_atom": 10.2, "magnetic_order": "antiferromagnetic", "kind_of_order_is_decided_in_this_method": false, "net_moment_μB_per_formula_unit": 0.0, "dimensions_of_bonding": 3, "is_polar": false, "nearest_neighbours_Å": {"Mn–B": 2.15}, "neighbours": {"Mn1": "4 B (1 at 2.19, 2 at 2.23 and 1 at 2.25 Å) and 10 Mn at 2.45 to 2.87 Å", "Mn2": "2 B at 2.17 and 2.28 Å and 12 Mn at 2.32 to 2.75 Å", "Mn3": "3 B (1 at 2.15, 1 at 2.22 and 1 at 2.40 Å) and 10 Mn at 2.45 to 2.74 Å", "B": "9 Mn at 2.15 to 2.40 Å"}, "lowest_mixture_of_other_formulas": [{"formula": "MnB", "space_group": "Pnma", "share_of_atoms": 0.5, "formation_energy_eV_per_atom": -0.468, "structure_is_from": "the Materials Project"}, {"formula": "Mn", "share_of_atoms": 0.5}], "energy_above_that_mixture_meV_per_atom": 88}, "notes_on_the_results": {"notes": ["DFT reaches this structure both by itself and after a learned potential has taken the relaxation's first steps. No distortion of lower symmetry was looked for, except any that an order of spins or orbitals brings, so the crystal may be unstable against one.", "Another structure of this formula, one built by analogy with a form of Tc₃B, in space group Cmcm, lies 70 meV per atom below the crystal. That structure has a formation energy of −0.216 eV per atom and 10.8 Å³ per atom, and is listed with 8 atoms in its primitive cell. On its own mesh of k-points, that structure's gap is zero in r²SCAN.", "The magnetic order is undecided, since the lowest states are too close to rank with confidence.", "In its magnetic order, a distortion strains the crystal by up to 0.6% and shifts atoms by up to 0.05 Å, which is averaged out in the structure that is given."]}, "run_times": {"relaxation_and_ground_state": ["The learned potential PET-OMat, first guess at the structure, which DFT may not use (16 atoms): 8 s on 4 vCPUs (AMD EPYC).", "r²SCAN single point (16 atoms, 81 k-points, spin-polarised): 5.2 min on 4 vCPUs (AMD EPYC).", "r²SCAN single point, 12 runs (spin-polarised, light settings): from 81 s to 26 min (both of those: 16 atoms, 320 k-points) on 16 vCPUs, summing to 1.9 h.", "r²SCAN single point, 63 runs (spin-polarised, light settings): from 4.1 min (16 atoms, 320 k-points) to 13 min (32 atoms, 180 k-points) on 32 vCPUs, summing to 7.1 h.", "r²SCAN relaxation, 23 runs (spin-polarised): from 20 s (16 atoms, 81 k-points, 7 steps) to 5.9 min (16 atoms, 320 k-points, 10 steps) on 16 vCPUs (AMD EPYC), summing to 44 min.", "r²SCAN single point, 4 runs (16 atoms): from 26 s (320 k-points, light settings) to 46 s (81 k-points, spin-polarised) on 4 vCPUs (AMD EPYC), summing to 2.1 min.", "r²SCAN single point, 129 runs (spin-polarised): from 12 s to 2.9 min (both of those: 16 atoms, 320 k-points, light settings) on 16 vCPUs, summing to 98 min.", "r²SCAN single point, with its SCF unconverged, 62 runs (spin-polarised, light settings): from 6.1 min to 22 min (both of those: 16 atoms, 320 k-points) on 16 vCPUs, summing to 12 h.", "r²SCAN single point with band energies, 2 runs (16 atoms, 576 k-points, bands at 332 k-points, spin-polarised): 2.1 to 2.5 min each on 16 vCPUs (AMD EPYC).", "Together these used 483 vCPU-hours."]}}